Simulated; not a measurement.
{"formula": "AgGeBO4", "space_group": "I-4", "property": "Seebeck coefficient against doping and temperature", "of": {"carriers": "electrons"}, "method": {"name": "Boltzmann equation at a constant relaxation time, on HSE06's bands with spin–orbit coupling, as our own script fitted them to its levels and r²SCAN's", "program": "The DFT code and BoltzTraP2 26.3.1", "known_error": "In our only tests with gaps over 1 eV in r²SCAN, on three oxides and TiCoSb, whose gaps reach 2.2 eV, it fell short of all 14 measured coefficients, typically by a third."}, "notes": ["BoltzTraP2 interpolated the bands from 200 k-points that symmetry leaves distinct, and misses further points near the edges by about 1 meV.", "Each mass is that of one parabolic band with as many electrons and the same conductivity or Seebeck coefficient.", "The values without an axis are for grains of all orientations side by side.", "While one sign of carrier conducts, the coefficient depends on how the relaxation time changes with energy, and not on its length. The second set of values has scattering in proportion to the density of states, which in doped crystals missed measurements by more, nearly always falling short, and sometimes had the wrong sign.", "The highest power factor is sought among the dopings of 10¹⁷ to 10²¹ per cm³ that give the coefficient the carriers' own sign, and leave the Fermi level within 0.5 eV of the gap.", "Doping only moves the Fermi level in the static crystal's bands, which is crude at 10²¹ per cm³. Phonon drag and polarons are left out, and whether the crystal can be so doped or so heated isn't calculated.", "The remaining notes are on the crystal's structure and ground state.", "r²SCAN puts Cu's and Ag's filled d levels too high, so such a compound's gap is typically 0.8 to 1.5 eV too narrow, and can close."], "caution": "Some of these results are doubtful; see the notes after them.", "values": {"net_doping_per_cm3": [1e+18, 1e+19, 1e+20, 1e+21], "seebeck_coefficient_microvolt_per_K": {"300 K": [-381, -192, -58, null], "600 K": [-471, -276, -108, null], "900 K": [-525, -328, -148, null]}, "seebeck_coefficient_with_scattering_by_density_of_states_microvolt_per_K": {"300 K": [-331, -150, -36, null], "600 K": [-422, -230, -74, null], "900 K": [-474, -279, -106, null]}, "seebeck_coefficient_by_axis_microvolt_per_K": {"a": {"300 K": [-381, -192, -58, null], "600 K": [-471, -276, -108, null], "900 K": [-525, -328, -148, null]}, "c": {"300 K": [-381, -192, -58, null], "600 K": [-471, -276, -108, null], "900 K": [-524, -328, -148, null]}}, "conductivity_over_relaxation_time_1e18_per_ohm_m_s": {"300 K": [0.067, 0.66, 6.3, null], "600 K": [0.065, 0.64, 6.2, null], "900 K": [0.063, 0.63, 6.1, null]}, "conductivity_over_relaxation_time_by_axis_1e18_per_ohm_m_s": {"a": {"300 K": [0.068, 0.67, 6.4, null], "600 K": [0.066, 0.65, 6.3, null], "900 K": [0.064, 0.64, 6.2, null]}, "c": {"300 K": [0.064, 0.64, 6.1, null], "600 K": [0.063, 0.62, 6.0, null], "900 K": [0.061, 0.61, 5.9, null]}}, "fermi_level_above_the_conduction_band_bottom_eV": {"300 K": [-0.05, 0.02, 0.18, null], "600 K": [-0.15, -0.03, 0.17, null], "900 K": [-0.28, -0.09, 0.15, null]}, "conductivity_mass_in_electron_masses": {"300 K": [0.42, 0.43, 0.45, null], "600 K": [0.44, 0.44, 0.46, null], "900 K": [0.45, 0.45, 0.46, null]}, "seebeck_mass_in_electron_masses": {"300 K": [0.42, 0.42, 0.43, null], "600 K": [0.42, 0.42, 0.43, null], "900 K": [0.42, 0.43, 0.43, null]}, "highest_power_factor_over_relaxation_time_1e10_W_per_m_K2_s": {"300 K": 2.7, "600 K": 7.4, "900 K": 13}, "doping_at_that_power_factor_per_cm3": {"300 K": 2e+19, "600 K": 7e+19, "900 K": 1e+20}, "seebeck_coefficient_at_that_power_factor_microvolt_per_K": {"300 K": -130, "600 K": -132, "900 K": -136}, "gap_of_these_bands_eV": 3.55}, "structure": {"cell": {"a": 4.872, "c": 7.034}, "sites": [["Ag", "2a", 0, 0, 0], ["Ge", "2b", 0, 0, 0.5], ["B", "2c", 0, 0.5, 0.25], ["O", "8g", 0.1214, 0.2767, 0.3646]], "relaxed_in": "r²SCAN", "starting_structure": "a calculated one from the Open Quantum Materials Database"}, "ground_state": {"method": "r²SCAN", "program": "dft", "energy_above_hull_meV_per_atom": 47, "magnetic_order": "none"}, "notes_on_the_results": {"notes": ["The bands are r²SCAN's, corrected by a fit to HSE06's own levels at 62 k-points. Near the edges the fit misses a point that is left out of it by about 1 meV, on average.", "The bands have a gap of 3.55 eV, against a gap of 2.20 eV in r²SCAN with spin–orbit coupling.", "Within 0.3 eV of their bottom, the conduction bands have minima at Γ (one valley).", "A null Seebeck coefficient at one doping is where the Fermi level would lie over 0.5 eV beyond the gap, which wasn't calculated."]}, "run_times": {"this_property": ["r²SCAN+SOC single point with band energies, 2 runs (7 atoms, 5×5×5 k-mesh): 10 s (bands at 67 k-points) and 18 s (bands at 143 k-points) on 16 vCPUs (Intel Xeon).", "r²SCAN+SOC single point with band energies, 3 runs (7 atoms, 5×5×5 k-mesh): from 15 s (bands at 14 k-points) to 24 s (bands at 21 k-points) on 4 vCPUs (Intel Xeon), summing to 60 s.", "Gaussian-process model of a hybrid's correction to the bands, 3 runs: 2 s each on 4 vCPUs (AMD EPYC), summing to 6 s.", "HSE06+SOC single point with band energies, 2 runs (7 atoms, 4×4×4 k-mesh, light settings): 53 s (bands at 20 k-points) and 62 s (bands at 28 k-points) on 16 vCPUs (Intel Xeon).", "BoltzTraP2, band interpolation and Boltzmann transport (7 atoms, 10 bands, 200 irreducible k-points): 12 s on 4 vCPUs (AMD EPYC).", "BoltzTraP2, band interpolation and search for valleys (7 atoms, 10 bands, 200 irreducible k-points): 5 s on 4 vCPUs (AMD EPYC).", "Together these used 44 vCPU-minutes."]}}